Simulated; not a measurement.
{"formula": "Mn(BH4)2", "space_group": "I4_1/acd", "property": "band gap", "method": {"name": "HSE06, without phonons or spin–orbit coupling", "program": "dft"}, "notes": ["Excitations within a partly filled d shell can absorb light far below this gap.", "The remaining notes are on the crystal's structure and ground state.", "r²SCAN can choose the wrong magnetic order, or give one to a crystal that really has none."], "structure": {"origin_choice": 2, "cell": {"a": 7.684, "c": 12.105}, "sites": [["Mn", "8a", 0, 0.25, 0.375], ["B", "16e", 0.0213, 0, 0.25], ["H", "32g", 0.0742, 0.0071, 0.831], ["H", "32g", 0.115, 0.1271, 0.2377]], "relaxed_in": "r²SCAN", "starting_structure": "a calculated one from the Materials Cloud three-dimensional crystals database, as copied in the data set Massive Atomic Diversity"}, "values": {"band_gap_eV": 5.35, "gap_type": "direct", "valence_top_at": "Γ", "conduction_bottom_at": "Γ", "least_direct_gap_eV": 5.35}, "ground_state": {"method": "r²SCAN", "program": "dft", "energy_above_hull_meV_per_atom": 0, "band_gap_eV": 3.55, "magnetic_order": "antiferromagnetic"}, "notes_on_the_results": {"on_the_method": {"known_error": "We have no test on such salts of divalent manganese, and in our tests on ten ionic halides without moments, to which it gave 4 to 6 eV, HSE06 was 1.1 to 2.6 eV narrower than the measured band gap."}}, "run_times": {"this_property": ["HSE06 single point with band energies (44 atoms, 16 k-points, bands at 2 k-points, spin-polarised): 31 s on 16 vCPUs (AMD EPYC)."]}}